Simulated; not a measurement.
{"formula": "RbGaSnF6", "space_group": "P3", "property": "Bader charges", "method": {"name": "r²SCAN, with Bader's analysis of the density", "program": "our DFT code", "known_error": "In our tests on over 100 crystals, our DFT code's and VASP's mean charges of an element differed by 0.01 e in the median, and by about 0.3 e at most, in perchlorates, where our DFT code's match a calculation with all the electrons."}, "notes": ["A Bader charge is not an oxidation state: in a salt it's usually smaller, and in an alloy it also counts how the atoms share the space.", "Our own script averages the atoms' charges, and gives any maximum of the density on a bond between two like atoms of a non-metal or metalloid to those atoms.", "The values leave out spin–orbit coupling.", "The remaining notes are on the crystal's structure and ground state.", "The gap of a halide in r²SCAN is typically 25 to 35% too narrow, by our tests."], "values": {"mean_charges_e": {"Rb": 0.93, "Ga": 2.17, "Sn": 1.63, "F": -0.79}, "mean_basin_volumes_Å3": {"Rb": 25.2, "Ga": 6.5, "Sn": 22.9, "F": 15.3}}, "structure": {"cell": {"a": 5.667, "c": 5.285}, "sites": [["Rb", "1a", 0, 0, 0], ["Ga", "1b", "1/3", "2/3", 0.4012], ["Sn", "1c", "2/3", "1/3", 0.483], ["F", "3d", 0.0031, 0.4784, 0.1981], ["F", "3d", 0.1351, 0.7878, 0.5843]], "relaxed_in": "r²SCAN", "starting_structure": "a calculated one from the Alexandria database"}, "ground_state": {"method": "r²SCAN", "program": "our DFT code", "energy_above_hull_meV_per_atom": 33, "magnetic_order": "none"}, "run_times": {"this_property": ["Our DFT code, r²SCAN single point with Bader charges (9 atoms, 324 k-points): 23 s on 4 vCPUs (Intel Xeon)."]}}